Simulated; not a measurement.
{"series": "Responses to fields and strains: GaN with n Mg on cation sites and n Zr on cation sites, in a cell of 48 formula units, as a film at +2% strain", "what_changes": "the number n", "about": "These values are gathered from the members' own records, and the series may have further members that aren't given here. A pair of members is compared in the methods that have both. The methods disagree on it if two put it in opposite orders, each by more than any stated margin, and it's otherwise too close to tell if one is within that margin. Signs are counted likewise. A percentage is null where the mean size is within the margin. Agreement between methods doesn't show that they're right.", "quantities": [{"quantity": "the wurtzite phase's static permittivity along c", "methods_and_checks": ["DFT, for one domain at 0 K, from structures that the learned potential PET-MAD proposed. Each functional has its own relaxations. Against measurements, the static permittivity of stress-free cells in r²SCAN+rVV10 had errors of +0 to +1% (2 values) in GaN."], "members": [{"member": "n = 0 (Ga48N48)", "r²SCAN+rVV10": 10.78, "r²SCAN": 10.85, "PBEsol": 11.48, "LDA": 10.97}, {"member": "n = 4 (Ga40Mg4Zr4N48)", "r²SCAN+rVV10": 12.95, "r²SCAN": 13.02, "PBEsol": 13.89, "LDA": 13.38}, {"member": "n = 8 (Ga32Mg8Zr8N48)", "r²SCAN+rVV10": 14.97, "r²SCAN": 14.87, "PBEsol": 15.99, "LDA": 15.79}], "agreement": {"margin": 0.05, "all methods": {"on_each_member's_sign": {"agree": 3, "disagree": 0}, "on_each_pair's_order": {"agree": 3, "disagree": 0}}, "r²SCAN against r²SCAN+rVV10": {"on_each_member's_sign": {"agree": 3, "disagree": 0}, "on_each_pair's_order": {"agree": 3, "disagree": 0}, "mean_difference": 0.0133, "mean_absolute_difference_as_percent_of_the_mean_size": 0.6, "mean_absolute_difference_in_changes_between_members_as_percent_of_their_mean_size": 4.1}, "PBEsol against r²SCAN+rVV10": {"on_each_member's_sign": {"agree": 3, "disagree": 0}, "on_each_pair's_order": {"agree": 3, "disagree": 0}, "mean_difference": 0.887, "mean_absolute_difference_as_percent_of_the_mean_size": 6.9, "mean_absolute_difference_in_changes_between_members_as_percent_of_their_mean_size": 7.6}, "LDA against r²SCAN+rVV10": {"on_each_member's_sign": {"agree": 3, "disagree": 0}, "on_each_pair's_order": {"agree": 3, "disagree": 0}, "mean_difference": 0.48, "mean_absolute_difference_as_percent_of_the_mean_size": 3.7, "mean_absolute_difference_in_changes_between_members_as_percent_of_their_mean_size": 15.0}}}, {"quantity": "the wurtzite phase's e33, in C/m²", "methods_and_checks": ["DFT, for one domain at 0 K, from structures that the learned potential PET-MAD proposed. Each functional has its own relaxations. This quantity wasn't checked against measurements in GaN."], "members": [{"member": "n = 0 (Ga48N48)", "r²SCAN+rVV10": 1.02, "r²SCAN": 0.96, "PBEsol": 0.97, "LDA": 1.03}, {"member": "n = 4 (Ga40Mg4Zr4N48)", "r²SCAN+rVV10": 1.59, "r²SCAN": 1.51, "PBEsol": 1.58, "LDA": 1.65}, {"member": "n = 8 (Ga32Mg8Zr8N48)", "r²SCAN+rVV10": 2.43, "r²SCAN": 2.31, "PBEsol": 2.46, "LDA": 2.62}], "agreement": {"margin": 0.015, "all methods": {"on_each_member's_sign": {"agree": 3, "disagree": 0}, "on_each_pair's_order": {"agree": 3, "disagree": 0}}, "r²SCAN against r²SCAN+rVV10": {"on_each_member's_sign": {"agree": 3, "disagree": 0}, "on_each_pair's_order": {"agree": 3, "disagree": 0}, "mean_difference": -0.0867, "mean_absolute_difference_as_percent_of_the_mean_size": 5.2, "mean_absolute_difference_in_changes_between_members_as_percent_of_their_mean_size": 4.3}, "PBEsol against r²SCAN+rVV10": {"on_each_member's_sign": {"agree": 3, "disagree": 0}, "on_each_pair's_order": {"agree": 3, "disagree": 0}, "mean_difference": -0.01, "mean_absolute_difference_as_percent_of_the_mean_size": 1.8, "mean_absolute_difference_in_changes_between_members_as_percent_of_their_mean_size": 5.7}, "LDA against r²SCAN+rVV10": {"on_each_member's_sign": {"agree": 3, "disagree": 0}, "on_each_pair's_order": {"agree": 3, "disagree": 0}, "mean_difference": 0.0867, "mean_absolute_difference_as_percent_of_the_mean_size": 5.2, "mean_absolute_difference_in_changes_between_members_as_percent_of_their_mean_size": 12.8}}}, {"quantity": "the wurtzite phase's d33 with its plane clamped, in pm/V", "methods_and_checks": ["DFT, for one domain at 0 K, from structures that the learned potential PET-MAD proposed. Each functional has its own relaxations. This quantity wasn't checked against measurements in GaN."], "members": [{"member": "n = 0 (Ga48N48)", "r²SCAN+rVV10": 2.81, "r²SCAN": 2.67, "PBEsol": 2.85, "LDA": 2.82}, {"member": "n = 4 (Ga40Mg4Zr4N48)", "r²SCAN+rVV10": 5.57, "r²SCAN": 5.35, "PBEsol": 5.88, "LDA": 5.76}, {"member": "n = 8 (Ga32Mg8Zr8N48)", "r²SCAN+rVV10": 11.81, "r²SCAN": 11.18, "PBEsol": 12.95, "LDA": 13.08}], "agreement": {"margin": 0.05, "all methods": {"on_each_member's_sign": {"agree": 3, "disagree": 0}, "on_each_pair's_order": {"agree": 3, "disagree": 0}}, "r²SCAN against r²SCAN+rVV10": {"on_each_member's_sign": {"agree": 3, "disagree": 0}, "on_each_pair's_order": {"agree": 3, "disagree": 0}, "mean_difference": -0.33, "mean_absolute_difference_as_percent_of_the_mean_size": 4.9, "mean_absolute_difference_in_changes_between_members_as_percent_of_their_mean_size": 5.4}, "PBEsol against r²SCAN+rVV10": {"on_each_member's_sign": {"agree": 3, "disagree": 0}, "on_each_pair's_order": {"agree": 3, "disagree": 0}, "mean_difference": 0.497, "mean_absolute_difference_as_percent_of_the_mean_size": 7.4, "mean_absolute_difference_in_changes_between_members_as_percent_of_their_mean_size": 12.2}, "LDA against r²SCAN+rVV10": {"on_each_member's_sign": {"agree": 3, "disagree": 0}, "on_each_pair's_order": {"agree": 3, "disagree": 0}, "mean_difference": 0.49, "mean_absolute_difference_as_percent_of_the_mean_size": 7.3, "mean_absolute_difference_in_changes_between_members_as_percent_of_their_mean_size": 14.0}}}, {"quantity": "the wurtzite phase's thickness coupling kt², in %", "methods_and_checks": ["DFT, for one domain at 0 K, from structures that the learned potential PET-MAD proposed. Each functional has its own relaxations. This quantity wasn't checked against measurements in GaN."], "members": [{"member": "n = 0 (Ga48N48)", "r²SCAN+rVV10": 2.9, "r²SCAN": 2.6, "PBEsol": 2.7, "LDA": 2.9}, {"member": "n = 4 (Ga40Mg4Zr4N48)", "r²SCAN+rVV10": 7.2, "r²SCAN": 6.6, "PBEsol": 7.0, "LDA": 7.4}, {"member": "n = 8 (Ga32Mg8Zr8N48)", "r²SCAN+rVV10": 17.8, "r²SCAN": 16.4, "PBEsol": 18.3, "LDA": 19.7}], "agreement": {"margin": 0.15, "all methods": {"on_each_member's_sign": {"agree": 3, "disagree": 0}, "on_each_pair's_order": {"agree": 3, "disagree": 0}}, "r²SCAN against r²SCAN+rVV10": {"on_each_member's_sign": {"agree": 3, "disagree": 0}, "on_each_pair's_order": {"agree": 3, "disagree": 0}, "mean_difference": -0.767, "mean_absolute_difference_as_percent_of_the_mean_size": 8.2, "mean_absolute_difference_in_changes_between_members_as_percent_of_their_mean_size": 7.4}, "PBEsol against r²SCAN+rVV10": {"on_each_member's_sign": {"agree": 3, "disagree": 0}, "on_each_pair's_order": {"agree": 3, "disagree": 0}, "mean_difference": 0.0333, "mean_absolute_difference_as_percent_of_the_mean_size": 3.2, "mean_absolute_difference_in_changes_between_members_as_percent_of_their_mean_size": 4.7}, "LDA against r²SCAN+rVV10": {"on_each_member's_sign": {"agree": 3, "disagree": 0}, "on_each_pair's_order": {"agree": 3, "disagree": 0}, "mean_difference": 0.7, "mean_absolute_difference_as_percent_of_the_mean_size": 7.5, "mean_absolute_difference_in_changes_between_members_as_percent_of_their_mean_size": 12.8}}}, {"quantity": "the wurtzite phase's C33, in GPa", "methods_and_checks": ["DFT, for one domain at 0 K, from structures that the learned potential PET-MAD proposed. Each functional has its own relaxations. Against measurements, the stiffness of stress-free cells in r²SCAN+rVV10 had errors of −2 to +5% (5 values) in GaN."], "members": [{"member": "n = 0 (Ga48N48)", "r²SCAN+rVV10": 362.0, "r²SCAN": 359.0, "PBEsol": 343.0, "LDA": 367.0}, {"member": "n = 4 (Ga40Mg4Zr4N48)", "r²SCAN+rVV10": 285.0, "r²SCAN": 283.0, "PBEsol": 268.0, "LDA": 286.0}, {"member": "n = 8 (Ga32Mg8Zr8N48)", "r²SCAN+rVV10": 206.0, "r²SCAN": 206.0, "PBEsol": 190.0, "LDA": 200.0}], "agreement": {"margin": 1.5, "all methods": {"on_each_member's_sign": {"agree": 3, "disagree": 0}, "on_each_pair's_order": {"agree": 3, "disagree": 0}}, "r²SCAN against r²SCAN+rVV10": {"on_each_member's_sign": {"agree": 3, "disagree": 0}, "on_each_pair's_order": {"agree": 3, "disagree": 0}, "mean_difference": -1.67, "mean_absolute_difference_as_percent_of_the_mean_size": 0.6, "mean_absolute_difference_in_changes_between_members_as_percent_of_their_mean_size": 1.9}, "PBEsol against r²SCAN+rVV10": {"on_each_member's_sign": {"agree": 3, "disagree": 0}, "on_each_pair's_order": {"agree": 3, "disagree": 0}, "mean_difference": -17.3, "mean_absolute_difference_as_percent_of_the_mean_size": 6.1, "mean_absolute_difference_in_changes_between_members_as_percent_of_their_mean_size": 1.9}, "LDA against r²SCAN+rVV10": {"on_each_member's_sign": {"agree": 3, "disagree": 0}, "on_each_pair's_order": {"agree": 3, "disagree": 0}, "mean_difference": 0.0, "mean_absolute_difference_as_percent_of_the_mean_size": 1.4, "mean_absolute_difference_in_changes_between_members_as_percent_of_their_mean_size": 7.1}}}]}